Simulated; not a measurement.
{"formula": "HgCd3Te4", "space_group": "P-4m2", "property": "surface energy and band edges", "of": {"face": "(0 0 1)", "termination": "half a plane of Hg, with Te at 1.64 Å beneath it as cut"}, "method": {"name": "r²SCAN+rVV10 on a slab, with HSE06 for the band edges that are marked so", "program": "dft", "known_error": "In our tests on ten faces, ionisation energies were on average 0.4 eV off in HSE06 and 0.8 in r²SCAN, and up to 1.1 and 1.7 too low (MgO), and seven faces' affinities 0.3 and 0.4 eV off on average, and up to 0.9 and 1.2; the surface energy is untested."}, "notes": ["The cut leaves half of one plane on each side, and a face that ends in a whole plane can have very different values.", "The cut breaks 9.4 Hg–Te (2.83 Å) bonds per nm², for the two new faces together.", "The slab is bare and stoichiometric. A learned potential (PET-OMat) chose its cut and starting positions, from which r²SCAN+rVV10 relaxed it, with its middle held. A reconstruction may have been missed.", "The remaining notes are on the crystal's structure and ground state.", "The ground state's two gaps alone don't show whether spin–orbit coupling has inverted the bands.", "Without spin–orbit coupling, a narrow gap in r²SCAN+rVV10 of a compound of Sb, Te, Hg or Tl can be too wide as well as too narrow.", "With spin–orbit coupling a gap in r²SCAN+rVV10 is usually too narrow, unless the bands are inverted, so it needn't be nearer the real one than the gap without."], "caution": "Some of these results are doubtful; see the notes after them.", "values": {"surface_energy_J_per_m2": 0.23, "ionisation_energy_eV": 5.22, "electron_affinity_eV": 4.51, "ionisation_energy_hse06_eV": 5.41, "electron_affinity_hse06_eV": 4.3, "gap_at_face_eV": 0.71, "tensile_surface_stress_averaged_over_directions_N_per_m": 0.2, "outer_atoms_move_out_from_slab_middle_A": {"Hg": -1.43}}, "structure": {"cell": {"a": 4.611, "c": 13.03}, "sites": [["Hg", "1a", 0, 0, 0], ["Cd", "1d", 0, 0, 0.5], ["Cd", "2f", 0.5, 0.5, 0.2501], ["Te", "2g", 0, 0.5, 0.1256], ["Te", "2g", 0, 0.5, 0.625]], "relaxed_in": "r²SCAN+rVV10", "starting_structure": "a calculated one from the Alexandria database", "slab": {"atoms": 32, "thickness_A": 26.1, "surface_cell": {"a": 6.52, "b": 6.52, "gamma": 90.0}}}, "ground_state": {"method": "r²SCAN+rVV10", "program": "dft", "energy_above_hull_meV_per_atom": 3, "magnetic_order": "none"}, "notes_on_the_results": {"notes": ["Relaxing moves Hg atoms by up to 1.4 Å, so the values are of a face that has rearranged, and may no longer end as it was cut.", "The values leave out spin–orbit coupling, which takes the crystal's gap from 0.71 to 0.46 eV, and can move both band edges. If it inverts the bands, the real face may have states that cross the gap."]}, "run_times": {"this_property": ["The learned potential PET-OMat, first guess at the structure, which DFT may not use (8 atoms): 8 s on 4 vCPUs (Intel Xeon).", "The learned potential PET-OMat, screening and relaxations of candidate slabs, 3 runs (at most 128 atoms): from 33 s (1 face) to 3.3 min (14 faces) on 16 vCPUs, summing to 4.5 min.", "r²SCAN+rVV10 relaxation in a fixed cell, 6 runs (cell with vacuum): from 17 s (16 atoms, 16 k-points, 5 steps) to 3.8 min (64 atoms, 8 k-points, 6 steps) on 16 vCPUs (AMD EPYC), summing to 8.4 min.", "r²SCAN+rVV10 single point, 5 runs: from 9 s (16 atoms, 9 k-points, cell with vacuum) to 31 s (16 atoms, 25 k-points, cell with vacuum) on 4 vCPUs (AMD EPYC), summing to 99 s.", "r²SCAN+rVV10 single point, 8 runs (cell with vacuum): from 20 s (32 atoms, 25 k-points) to 2.0 min (64 atoms, 10 k-points) on 16 vCPUs (AMD EPYC), summing to 6.7 min.", "r²SCAN+rVV10 single point with band energies, 3 runs (cell with vacuum): from 36 s (32 atoms, 25 k-points, bands at 10 k-points) to 3.9 min (64 atoms, 10 k-points, bands at 10 k-points) on 16 vCPUs (AMD EPYC), summing to 6.8 min.", "r²SCAN+rVV10 single point with band energies, 2 runs (8 atoms, bands at 1 k-point): 8 s (147 k-points) and 11 s (50 k-points) on 4 vCPUs (AMD EPYC).", "HSE06 single point (8 atoms, 50 k-points): 17 s on 16 vCPUs (AMD EPYC).", "HSE06 single point, 2 runs (cell with vacuum): 3.4 min (16 atoms, 9 k-points) and 20 min (24 atoms, 8 k-points) on 16 vCPUs (AMD EPYC).", "HSE06 single point (40 atoms, 3 k-points, cell with vacuum): 28 min on 32 vCPUs (AMD EPYC).", "Together these used 29 vCPU-hours.", "These runs were for 3 cuts of its faces together."]}}